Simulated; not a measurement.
{"formula": "ZrCu4Zn4", "space_group": "I4/mmm", "property": "Bader charges", "method": {"name": "r²SCAN, with Bader's analysis of the density", "program": "our DFT code", "known_error": "In our tests on over 100 crystals, our DFT code's and VASP's mean charges of an element differed by 0.01 e in the median, and by about 0.3 e at most, in perchlorates, where our DFT code's match a calculation with all the electrons."}, "notes": ["A Bader charge is not an oxidation state: in a salt it's usually smaller, and in an alloy it also counts how the atoms share the space.", "Our own script averages the atoms' charges, and gives any maximum of the density on a bond between two like atoms of a non-metal or metalloid to those atoms.", "Electrons between the atoms, as in an electride, count as an atom's unless the density has a maximum there."], "structure": {"cell": {"a": 8.378, "c": 3.571}, "sites": [["Zr", "2a", 0, 0, 0], ["Cu", "8h", 0.3253, 0.3253, 0], ["Zn", "8i", 0.3337, 0, 0]], "relaxed_in": "r²SCAN", "starting_structure": "a calculated one from the Alexandria database"}, "values": {"mean_charges_e": {"Zr": 1.51, "Cu": -0.38, "Zn": 0.01}, "mean_basin_volumes_Å3": {"Zr": 13.6, "Cu": 14.2, "Zn": 13.8}}, "ground_state": {"method": "r²SCAN", "program": "our DFT code", "energy_above_hull_meV_per_atom": 120, "magnetic_order": "none"}, "run_times": {"this_property": ["Our DFT code, r²SCAN single point with Bader charges (9 atoms, 1,029 k-points): 24 s on 4 vCPUs (AMD EPYC)."]}}